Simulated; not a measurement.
{"formula": "HfPSe", "space_group": "P4/nmm", "property": "one free layer's structure and bands, and the energy to peel it off the crystal", "method": {"name": "r²SCAN+rVV10", "program": "dft", "known_error": "In our tests its exfoliation energies lay within the wide scatter of measurements for three crystals and 35% under the one measurement for a fourth, and of gapless layers only graphene has been compared, whose work function it put 0.3 eV too low."}, "notes": ["The layer's values leave out spin–orbit coupling.", "The shortest contact between the crystal's layers is Se–Se.", "The layer was relaxed with about 14 Å of vacuum between its images, keeping its symmetry, and wasn't tested for distortions or unstable vibrations. Its cell is converged to about 0.3% by its stress, with any steps made between relaxations in fixed cells.", "The space group and the ground state are the bulk crystal's, as are the sizes of the errors in the later notes, though their warnings about the method hold for the layer too."], "values": {"exfoliation_energy_meV_per_Å2": 26.5, "exfoliation_energy_meV_per_atom": 56, "layer_band_gap_eV": 0.0, "layer_states_at_fermi_level_per_eV_per_atom": 0.23, "layer_work_function_eV": 4.31, "layer_magnetic_order": "none", "layer_thickness_between_outermost_nuclei_Å": 6.35, "layer_strain_when_freed_percent": -0.4, "layer_spacing_in_the_crystal_Å": 9.17, "shortest_contact_between_layers_Å": 3.81}, "structure": {"free_layer": {"layer_group_in_its_standard_setting": "p4/nmm", "cell": {"a": 3.541, "b": 3.541, "gamma": 90.0}, "columns": ["element", "x", "y", "height_Å"], "atoms": [["Hf", 0.5, 0.5, -1.944], ["Hf", 0.0, 0.0, 1.944], ["P", 0.0, 0.5, 0.0], ["P", 0.5, 0.0, 0.0], ["Se", 0.0, 0.0, -3.176], ["Se", 0.5, 0.5, 3.176]], "relaxed_in": "r²SCAN+rVV10"}, "bulk_crystal": {"origin_choice": 2, "cell": {"a": 3.554, "c": 9.172}, "sites": [["Hf", "2c", 0.25, 0.25, 0.2116], ["P", "2a", 0.75, 0.25, 0], ["Se", "2c", 0.25, 0.25, 0.6565]], "relaxed_in": "r²SCAN+rVV10", "starting_structure": "a calculated one from the Alexandria database"}}, "ground_state": {"method": "r²SCAN+rVV10", "program": "dft", "energy_above_hull_meV_per_atom": 79, "magnetic_order": "none"}, "run_times": {"this_property": ["r²SCAN+rVV10 single point, 2 runs (6 atoms, 2,048 k-points): 7 to 22 s each on 16 vCPUs.", "r²SCAN+rVV10 single point, 4 runs (6 atoms, 256 k-points, cell with vacuum): from 19 s to 53 s (spin-polarised) on 4 vCPUs (Intel Xeon), summing to 2.3 min.", "r²SCAN+rVV10 relaxation in a fixed cell, 3 runs (6 atoms, 256 k-points, cell with vacuum, 4 steps): 6 to 8 s each on 16 vCPUs, summing to 21 s.", "r²SCAN+rVV10 single point with band energies (6 atoms, 256 k-points, bands at 100 k-points, cell with vacuum): 12 s on 16 vCPUs (Intel Xeon).", "Together these used 26 vCPU-minutes."]}}